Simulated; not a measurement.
{"formula": "Ru6SiP3", "space_group": "P2_1/m", "property": "Mössbauer parameters", "of": {"nucleus": "99Ru"}, "method": {"name": "r²SCAN", "program": "dft", "known_error": "In our tests its isomer shifts missed 11 measured ones by 0.06 mm/s on average, of a range of 1.9."}, "notes": ["The parameters are for atoms at rest. Velocities are for the γ ray of 89.4 keV. The coupling is eQVzz, for the excited level's tabulated quadrupole moment Q of +231 mb (Stone, IAEA, INDC(NDS)-0833, 2021). A site's number counts its element's sites in the structure's order.", "The isomer shift is against Ru metal, from the density at the nucleus by a straight line that is fitted to the measured shifts of 11 sites. Four of those are complex ions, which we calculated in salts of our own choice. We haven't compared this nucleus's calculated couplings with measured ones."], "values": {"sites": {"Ru1": {"isomer_shift_mm_per_s": -0.44, "quadrupole_coupling_mm_per_s": -0.36, "Vzz_1e21_V_per_m2": -4.7, "asymmetry": 0.22, "Vzz_axis": "at 37° to its shortest bond (to P)"}, "Ru2": {"isomer_shift_mm_per_s": -0.45, "quadrupole_coupling_mm_per_s": 0.22, "Vzz_1e21_V_per_m2": 2.79, "asymmetry": 0.74, "Vzz_axis": "at 67° to its shortest bond (to P)"}, "Ru3": {"isomer_shift_mm_per_s": -0.58, "quadrupole_coupling_mm_per_s": 0.22, "Vzz_1e21_V_per_m2": 2.79, "asymmetry": 0.8, "Vzz_axis": "at 53° to its shortest bond (to P)"}, "Ru4": {"isomer_shift_mm_per_s": -0.44, "quadrupole_coupling_mm_per_s": -0.26, "Vzz_1e21_V_per_m2": -3.39, "asymmetry": 0.65, "Vzz_axis": "towards a neighbouring P"}, "Ru5": {"isomer_shift_mm_per_s": -0.48, "quadrupole_coupling_mm_per_s": -0.68, "Vzz_1e21_V_per_m2": -8.74, "asymmetry": 0.39, "Vzz_axis": "at 16° to its shortest bond (to P)"}, "Ru6": {"isomer_shift_mm_per_s": -0.65, "quadrupole_coupling_mm_per_s": 0.38, "Vzz_1e21_V_per_m2": 4.9, "asymmetry": 0.17, "Vzz_axis": "at 69° to its shortest bond (to Si)"}}, "mean_isomer_shift_mm_per_s": -0.5}, "structure": {"cell": {"a": 8.72, "b": 3.658, "c": 8.946, "beta": 105.36}, "sites": [["Ru", "2e", 0.046, 0.25, 0.3935], ["Ru", "2e", 0.2395, 0.25, 0.1935], ["Ru", "2e", 0.2384, 0.25, 0.7001], ["Ru", "2e", 0.5456, 0.25, 0.3993], ["Ru", "2e", 0.5531, 0.25, 0.9048], ["Ru", "2e", 0.887, 0.25, 0.0678], ["Si", "2e", 0.9504, 0.25, 0.7947], ["P", "2e", 0.3094, 0.25, 0.963], ["P", "2e", 0.6153, 0.25, 0.668], ["P", "2e", 0.8141, 0.25, 0.4625]], "relaxed_in": "r²SCAN", "starting_structure": "a calculated one from the Alexandria database"}, "ground_state": {"method": "r²SCAN", "program": "dft", "energy_above_hull_meV_per_atom": 105, "magnetic_order": "none"}, "notes_on_the_results": {"notes": ["By Löwdin's projections, Ru1's d orbitals hold 7.50 electrons, and dxy + dx²−y² − (dxz + dyz)/2 − dz² is −0.03, with z along the axis of Vzz; Ru5's d orbitals hold 7.43 electrons, and dxy + dx²−y² − (dxz + dyz)/2 − dz² is −0.06, with z along the axis of Vzz; Ru6's d orbitals hold 7.49 electrons, and dxy + dx²−y² − (dxz + dyz)/2 − dz² is +0.13, with z along the axis of Vzz. These counts move charge from anions to cations, so they compare only between sites with like neighbours, and to about 0.03 electron. A positive imbalance makes Vzz more positive, but uneven p orbitals, which aren't counted, often outweigh it."]}, "run_times": {"this_property": ["r²SCAN single point with electric field gradients, 2 runs (20 atoms): 38 s (336 k-points) and 93 s (700 k-points) on 16 vCPUs (Intel Xeon).", "r²SCAN single point (20 atoms, 336 k-points): 43 s on 16 vCPUs (Intel Xeon).", "Together these used 46 vCPU-minutes."]}}